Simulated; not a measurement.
{"molecule": "Au(NH3)", "what": "How amminegold ionises, takes up an electron and breaks into ions, in the gas", "formula": "H3AuN", "ligands": {"NH3": "ammine"}, "about": "Each species is calculated as one molecule in vacuum, in its lowest form found. Molecules are chosen to fill series, and some have never been made.", "series": ["The ions of M(NH3), in the gas", "The ions of AuL (L neutral), in the gas", "Ions by the loss of NH3 from M(NH3), in the gas", "Ions by the loss of L from AuL (L neutral), in the gas"], "method": {"program": "PySCF 2.15.1, with density fitting. Our own code converges most of its orbitals, by direct minimisation, moves the atoms, and does some of its sums in a faster order.", "structures": "Relaxed in ωB97X-D3(BJ) and def2-TZVP (def2-SVP on C and H past 12 atoms), with core potentials beyond Kr, and with diffuse s and p functions for an anion. Differences of its forces gave the harmonic vibrations. Hirshfeld's charges and spins rest on spherical, spin-restricted Hartree–Fock atoms in their ground configurations, with fractional fillings.", "search": "A neutral's shapes, conformers and spins were searched with the learned potential OrbMol-v2, and then with DFT. Each ion was relaxed in its likely spins, first in def2-SVP, from the neutral's structure, from forms that the potential proposed and, with up to 8 atoms, from stretched and bent ones. It's the lowest form that any start reached, even if its bonds changed. Other isomers weren't searched for, and may lie lower. For Au(NH3), a low form with other bonds that the search had passed over was then tried in ωB97M-V. Whatever its spin, such a further form is given only if, with the shared terms, it's over 0.05 eV below the first in ωB97M-V, and below it in another functional too.", "energies": "Differences of single points on those structures, with all electrons and scalar relativity (X2C), in x2c-TZVPPall with diffuse s, p and d functions (on H, x2c-TZVPall with a diffuse s). Each electronic state is the lowest found in ωB97X-D3(BJ), and the other methods start from it. Open shells are unrestricted, and so is a singlet where that was found to lower it. The main method is ωB97M-V, whose VV10 term is added after convergence, and B2GP-PLYP is a double hybrid. Each species has the spin that is lowest in ωB97M-V, unless all three other functionals put another lower. PBE0, and r²SCAN more so, tend to spread a hole or an extra electron too widely, which makes such ions too stable. An anion counts only if it holds its electron, in ωB97M-V and at its own structure, since the energy of one that doesn't depends on the basis.", "CCSD(T)": "On BHandHLYP's determinant of the same state, in x2c-QZVPPall with diffuse s to f functions (on H, x2c-TZVPPall with diffuse s and p). The empty orbitals are cut to the natural ones with fillings over about 10⁻⁴, and MP2 adds the rest. The valence is correlated, with the outer core of groups 1 to 12 and the filled d shell of groups 13 and 14. It isn't extrapolated to a complete basis.", "shared_terms": "Every method's value includes the same spin–orbit shift, from two-component X2C with Boettger's screening, in a split-valence basis, with 30% exact and 70% non-collinear Slater exchange, whose spin part is scaled where a transition metal's spin would otherwise change. In tests that scaling itself lowered a state by up to 0.14 eV (2% of an ionisation energy), and which states had it isn't recorded. The shift can also miss much of a degenerate level's lowering, which matters most in small radicals of heavy metals. Adiabatic values and thresholds are for 0 K, with the same unscaled zero-point energies. Vertical ones have none. An affinity is positive where the anion lies below the neutral.", "neutrals_whose_search_was_refined_in_PBE0-D3(BJ)_in_dft": ["NH3"]}, "checks_against_measurements": ["On 24 measured vertical ionisation energies of transition metals' compounds (d⁰ and d¹⁰ halides and oxides, metallocenes and two carbonyls), ωB97M-V is off by a mean of 0.22 eV (2.3%), which passes the limit of 5% that was set beforehand, as do its trends. It had no case like this one, so this counts as unchecked.", "On 23 measured adiabatic ionisation energies of transition metals' compounds (small oxides, carbonyls, Cp compounds and three monofluorides), ωB97M-V is off by a mean of 0.22 eV (2.9%), which passes the limit of 5% that was set beforehand, as do its trends. It had no case like this one, so this counts as unchecked.", "On 36 measured adiabatic electron affinities of transition metals' compounds (mostly oxides and carbonyls, with only two halides), ωB97M-V is off by a mean of 0.20 eV (9.8%), which passes the limit of 12% that was set beforehand, as do its trends. It had no case like this one, so this counts as unchecked.", "On 14 measured vertical detachment energies (two thirds of them of metal halides' closed-shell anions), ωB97M-V is off by a mean of 0.13 eV (2.7%), but that is too few to judge. It gave no value for 1 more. Its mean signed error is -2.0%, and its largest is 0.22 eV. Its differences between related molecules are 17% off, and 5 of the 5 that are clearly not zero have the right sign. The other methods' mean errors are PBE0-D3(BJ) 11.1% on 14, r²SCAN-D4 15.0% on 14, B2GP-PLYP-D3(BJ) 5.4% on 14, CCSD(T) 1.2% on 14.", "On 16 measured thresholds of dissociative ionisation (of halomethanes, three hydrides and three carbonyls), ωB97M-V is off by a mean of 0.25 eV (2.1%), which passes the limit of 3% that was set beforehand, as do its trends. It had no case like this one, so this counts as unchecked.", "Vertical affinities and the other thresholds have no check of their own."], "check_of_the_search": "120 of these molecules, of up to 25 atoms, were drawn at random and calculated again from other starts, with twice the search. Of 63 main-group ones, 59 kept their ionisation energies and adiabatic affinity within 0.05 eV (about 0.5% of an ionisation energy), and in 1 a value changed by over 0.2 eV or only one search found the ion. Of 57 with a transition metal, 54 kept their ionisation energies and adiabatic affinity within 0.05 eV (about 0.5% of an ionisation energy), and in none a value changed by over 0.2 eV or only one search found the ion.", "check_in_a_second_code": "Psi4 1.11 repeated ωB97M-V's single points for 56 small molecules drawn at random, from its own first guess and with no search for the electronic state. Of 99 adiabatic ionisation energies and affinities, 88 agree within 0.02 eV (about 0.2% of an ionisation energy, or 1% of an affinity), and 9 differ by over 0.1 eV. In 8 of those Psi4's total energies are the higher, as they would be if it stopped in a higher state. The median difference is 0.3 meV. ", "doubts": ["Some of these results are doubtful; see the notes after them."], "ionisation": {"vertical_ionisation_energy": {"eV": {"ωB97M-V": 6.82, "PBE0-D3(BJ)": 7.06, "r²SCAN-D4": 7.32, "B2GP-PLYP-D3(BJ)": 7.07, "CCSD(T)": 7.07}, "agreement": "They agree on its sign, and span 0.50 eV (7% of ωB97M-V's).", "of_which_eV": {"spin–orbit": 0.03}}, "adiabatic_ionisation_energy": {"eV": {"ωB97M-V": 6.61, "PBE0-D3(BJ)": 6.79, "r²SCAN-D4": 6.99, "B2GP-PLYP-D3(BJ)": 6.79, "CCSD(T)": 6.79}, "agreement": "They agree on its sign, and span 0.38 eV (6% of ωB97M-V's).", "of_which_eV": {"zero-point": 0.05, "spin–orbit": 0.01}}, "the_ion's_relaxation_from_the_neutral's_structure_in_ωB97M-V_eV": -0.24, "the_orbital_that_is_emptied_in_ωB97M-V": {"percent_on": {"Au 6s": 80, "N 2p": 8, "beyond the free atoms' filled and partly filled shells": 4}, "rms_radius_Å": 1.9, "without_that_electron_it_is_a": "singlet"}}, "attachment": {"vertical_electron_affinity": {"eV": {"ωB97M-V": 0.52, "PBE0-D3(BJ)": 0.72, "r²SCAN-D4": 0.75, "B2GP-PLYP-D3(BJ)": 0.78, "CCSD(T)": 0.85}, "agreement": "They agree on its sign, and span 0.33 eV (63% of ωB97M-V's).", "of_which_eV": {"spin–orbit": 0.0}}, "anion's_vertical_detachment_energy": {"the_ion_is": "loosely held pieces", "eV": {"ωB97M-V": 2.13, "PBE0-D3(BJ)": 2.31, "r²SCAN-D4": 2.5, "B2GP-PLYP-D3(BJ)": 2.41, "CCSD(T)": 2.54}, "agreement": "They agree on its sign, and span 0.41 eV (19% of ωB97M-V's).", "of_which_eV": {"spin–orbit": 0.03}}, "the_extra_electron's_orbital_in_the_relaxed_anion_in_ωB97M-V": {"percent_on": {"Au 6s": 98}, "rms_radius_Å": 2.0, "without_that_electron_it_is_a": "doublet"}, "notes": ["Au(NH3)⁻ has 1 stretched or broken Au–N bond (3.61 Å). Without the long bond, its pieces are Au (Hirshfeld charge -0.87) and NH3 (Hirshfeld charge -0.13).", "A spectrum is unlikely to show the adiabatic value, since that form is so unlike the neutral, and a barrier may lie between them.", "In the search's def2-SVP, the lowest form with the neutral's bonds is a triplet 3.0 eV higher, which may not be a minimum."]}, "breaking": {"a_threshold_is": "The least energy that an electron has to bring, for two parts at rest in their lowest forms. An ion can appear later than that, since no barrier or rate of breaking is calculated, and attachment happens only at the molecule's resonances, which aren't calculated either. A negative threshold means that the step gives out energy. To break a bond into neutrals or an ion pair, an electron usually has to excite the molecule first, which can take several eV more than the energy given. Only the breaks that are listed were calculated, and another, such as one within a ligand or the loss of H2 or HX, may need less.", "breaks": [{"parts": [{"species": "Au", "name": "gold atom", "spins": {"Au": "doublet", "Au⁺": "singlet", "Au⁻": "singlet"}, "in_ωB97M-V_eV": {"adiabatic ionisation energy": 8.91}}, {"species": "NH3", "name": "ammonia", "spins": {"NH3": "singlet", "NH3⁺": "doublet"}, "in_ωB97M-V_eV": {"adiabatic ionisation energy": 10.12}, "notes": ["No form of NH3⁻ was found that holds its electron and lies less than 1 eV above NH3, in ωB97X-D3(BJ) and without zero-point energy."]}], "thresholds": [{"bond dissociation energy at 0 K": "Au(NH3) → Au + NH3", "eV": {"ωB97M-V": 0.46, "PBE0-D3(BJ)": 0.54, "r²SCAN-D4": 0.73, "B2GP-PLYP-D3(BJ)": 0.52, "CCSD(T)": 0.52}, "agreement": "They agree on its sign, and span 0.27 eV (59% of ωB97M-V's).", "of_which_eV": {"zero-point": -0.07, "spin–orbit": 0.06}}, {"dissociative ionisation": "e⁻ + Au(NH3) → Au⁺ + NH3 + 2 e⁻", "eV": {"ωB97M-V": 9.37, "PBE0-D3(BJ)": 9.82, "r²SCAN-D4": 10.32, "B2GP-PLYP-D3(BJ)": 9.75, "CCSD(T)": 9.68}, "agreement": "They agree on its sign, and span 0.95 eV (10% of ωB97M-V's).", "of_which_eV": {"zero-point": -0.07, "spin–orbit": 0.09}}, {"dissociative ionisation": "e⁻ + Au(NH3) → Au + NH3⁺ + 2 e⁻", "eV": {"ωB97M-V": 10.58, "PBE0-D3(BJ)": 10.55, "r²SCAN-D4": 10.66, "B2GP-PLYP-D3(BJ)": 10.57, "CCSD(T)": 10.66}, "agreement": "They agree on its sign, and span 0.11 eV (1% of ωB97M-V's).", "of_which_eV": {"zero-point": -0.12, "spin–orbit": 0.06}}, {"dissociative attachment": "e⁻ + Au(NH3) → Au⁻ + NH3", "eV": {"ωB97M-V": -1.41, "PBE0-D3(BJ)": -1.52, "r²SCAN-D4": -1.54, "B2GP-PLYP-D3(BJ)": -1.62, "CCSD(T)": -1.76}, "of_which_eV": {"zero-point": -0.07, "spin–orbit": 0.04}}, {"ion pair": "e⁻ + Au(NH3) → Au⁻ + NH3⁺ + e⁻", "eV": {"ωB97M-V": 8.71, "PBE0-D3(BJ)": 8.5, "r²SCAN-D4": 8.39, "B2GP-PLYP-D3(BJ)": 8.43, "CCSD(T)": 8.38}, "agreement": "They agree on its sign, and span 0.33 eV (4% of ωB97M-V's).", "of_which_eV": {"zero-point": -0.12, "spin–orbit": 0.04}}]}], "notes": ["In ωB97M-V the lowest dissociative ionisation here is e⁻ + Au(NH3) → Au⁺ + NH3 + 2 e⁻, at 9.37 eV. It's the lowest in the other methods too."]}, "structures": [{"species": "Au(NH3)", "spin": "doublet", "⟨S²⟩_in_ωB97M-V": 0.75, "starts_relaxed": {"by the learned potential": 32, "by DFT": 6}, "in_ωB97X-D3(BJ)": {"parts": [{"part": "Au", "count": 1, "Hirshfeld_charge_e": -0.19, "Hirshfeld_spin": 0.87}, {"part": "NH3", "count": 1, "distances_Å": {"Au–N": 2.327}, "Hirshfeld_charge_e": 0.19, "Hirshfeld_spin": 0.13}], "zero_point_energy_eV": 1.014, "harmonic_wavenumbers_cm⁻¹": "240 455 456 1101 1659 1660 3511 3640 3640", "atoms_Å": "Au 0.000 0.000 0.000; N 0.419 0.872 -2.116; H -0.361 1.444 -2.416; H 1.256 1.442 -2.096; H 0.549 0.119 -2.781"}}, {"species": "Au(NH3)⁺", "spin": "singlet", "spins_relaxed": ["singlet", "triplet"], "starts_relaxed": {"by the learned potential": 14, "by DFT": 4}, "in_ωB97X-D3(BJ)": {"parts": [{"part": "Au", "count": 1, "Hirshfeld_charge_e": 0.57}, {"part": "NH3", "count": 1, "distances_Å": {"Au–N": 2.084}, "Hirshfeld_charge_e": 0.42}], "zero_point_energy_eV": 1.069, "harmonic_wavenumbers_cm⁻¹": "450 762 762 1333 1658 1658 3478 3574 3574", "atoms_Å": "Au 0.000 0.000 0.000; N 0.410 0.788 -1.885; H -0.343 1.397 -2.198; H 1.270 1.335 -1.873; H 0.520 0.047 -2.575"}}, {"species": "Au(NH3)⁻", "spin": "singlet", "spins_relaxed": ["singlet", "triplet"], "starts_relaxed": {"by the learned potential": 20, "by DFT": 7}, "in_ωB97X-D3(BJ)": {"parts": [{"part": "Au", "count": 1, "Hirshfeld_charge_e": -0.87}, {"part": "NH3", "count": 1, "distances_Å": {"Au–N": 3.607}, "Hirshfeld_charge_e": -0.13}], "zero_point_energy_eV": 0.965, "harmonic_wavenumbers_cm⁻¹": "93 176 228 1185 1667 1693 3389 3533 3594", "atoms_Å": "Au 0.000 0.000 0.000; N 1.164 0.627 -3.356; H 1.591 -0.292 -3.427; H 1.907 1.245 -3.040; H 0.547 0.548 -2.541"}}], "notes_on_the_results": {"doubts": ["ωB97M-V is 0.41 eV from CCSD(T) for the anion's vertical detachment energy (and over 0.35 eV for the adiabatic electron affinity and 1 threshold), so the main value is unsure."]}, "run_times": ["search over shapes, conformers and spins, with the learned potential OrbMol-v2 (5 atoms): 17 s on 4 vCPUs (AMD EPYC).", "ωB97X-D3(BJ) relaxations of a neutral species, with its vibrations, and its single points in four functionals and with spin–orbit coupling, and its ions at that structure, its Hartree–Fock orbitals and its dipole in small fields, in PySCF, 3 runs (1 to 5 atoms): 23 to 214 s each on 4 vCPUs (AMD EPYC).", "CCSD(T) in a quadruple-zeta basis, in PySCF, 6 runs (5 atoms): 61 to 215 s each on 8 vCPUs (AMD EPYC, Intel Xeon).", "search over the ions' shapes, conformers and spins, with the learned potential OrbMol-v2, 2 runs (4 to 5 atoms): 15 to 26 s each on 4 vCPUs (AMD EPYC).", "ωB97X-D3(BJ) relaxations of a cation, with its vibrations, and its single points in four functionals and with spin–orbit coupling, in PySCF, 3 runs (1 to 5 atoms): 30 to 111 s each on 4 vCPUs (AMD EPYC, Intel Xeon).", "ωB97X-D3(BJ) relaxations of an anion, with its vibrations, and its single points in four functionals and with spin–orbit coupling, in PySCF, 2 runs (1 to 5 atoms): 75 to 280 s each on 4 vCPUs (AMD EPYC).", "ωB97X-D3(BJ) relaxations of a neutral species, with a single point in ωB97M-V, in PySCF (5 atoms): 25 s on 4 vCPUs (AMD EPYC).", "CCSD(T) in a quadruple-zeta basis, in PySCF, 5 runs (1 to 4 atoms): 7 to 85 s each on 4 vCPUs (AMD EPYC).", "ωB97X-D3(BJ) relaxations of an anion, in PySCF (4 atoms): 21 s on 4 vCPUs (AMD EPYC)."]}